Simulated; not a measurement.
{"property": "capture of carriers at a defect's level", "host": "α-Al₂O₃", "formula": "Al2O3", "space_group": "R-3c", "defect": "C on a site of Al next to Ge on a site of Al", "symbol": "C_Al–Ge_Al", "level": "(-1/-2)", "method": "Every value is calculated by DFT, and not measured, in our plane-wave PAW DFT code. Each is under its method's name: the screened hybrid HSE06; DD-r²SCAN, which is r²SCAN with a share of 1/ε∞ = 0.322 of unscreened exact exchange; the middle-range hybrid HISS; or plain r²SCAN, whose gap is too narrow. The cell has 190 sites, on r²SCAN's lattice, with one mean-value k-point and smooth cutoffs centred on 510 eV (HSE06 and HISS) and 540 eV (DD-r²SCAN and r²SCAN). Each charge's start came from a search of many sites, shapes and spins in r²SCAN and HSE06, on an earlier build. HSE06 relaxed those starts. To find two states that a downhill path joins, one charge's structure is then given the other charge and relaxed. Each method relaxed both states at those spins, and followed each along the line through the minima, with closed shells kept unpolarised. Lower electronic states were searched for at both minima's structures, and not at the other points. The points take a looser SCF tolerance than the default, which moved a test's energy by under 0.2 meV. Where the carrier leaves its orbital on the defect, the difference of the two curves is extended as a straight line. Levels have Kumagai and Oba's correction (Phys. Rev. B 89, 195205), and count from that method's own band edges. The ions beyond the cell are added, as a second vibration that a point charge displaces, to the relaxation energies, Huang–Rhys factors, light, barriers and cross-sections. Cross-sections follow Alkauskas, Yan and Van de Walle (Phys. Rev. B 90, 075202), on each method's anharmonic curves. All take HSE06's electron–phonon coupling with the bands within 26 meV of the edge, uncorrected for the cell's charge, and a point charge's Sommerfeld factor at HSE06's harmonic mean mass. That analysis is by our own code. There is no spin–orbit coupling, dispersion term, vibrational entropy or narrowing of the gap by vibrations.", "lab_check": {"result": "This kind missed most of the marks that were set before it was compared with measurements. Only its levels passed. The figures are HSE06's, mostly for Si, Ge and GaN, and no gate oxide or silicon nitride was checked.", "levels": "Passed in HSE06 and DD-r²SCAN, and missed in the other two. 55 of 57 were found, and missed by 0.13 eV on average (10% of the gap), and by up to 0.67. DD-r²SCAN's missed by 0.13, HISS's by 0.18 and r²SCAN's by 0.28. Differences within a host missed by 0.14 eV, which is 90% of their mean size, though those over 0.2 eV had the right sign in 93% of pairs. The only three in oxides (Ga₂O₃ and ZnO) were all about 0.4 eV too shallow (34 to 71% of their depth). HSE06's gaps of GaN and AlN are 8% too narrow, and the other hybrids' 5 to 16% too wide. Oxides' gaps may be further off.", "relaxation_energies": "Missed. 20 were too large by 0.17 eV on average (53% of the measured mean), as an offset and not a factor, and the other hybrids' were larger still. In GaN about 0.07 eV of that comes from how the measured ones are defined. Changes within a host were good to 28%, and those over 0.1 eV had the right sign in 96% of pairs. Ten phonon energies were 37% too low, largely as they leave out the ions beyond the cell.", "light": "Missed. All 16 energies were too low, by 0.45 eV on average (17%; DD-r²SCAN's missed by 12% and HISS's by 11%) and by up to 1.3 in ZnO, though changes over 0.2 eV within a host all had the right sign. Ten widths in GaN were within 11% on average, but their order was unreliable.", "cross_sections": "Missed badly. 30 of 44 got a value. The 16 that release under three times their relaxation energy were off by a median factor of 10, and by up to 10⁵. The other 14 were off by a median factor of about 6,000, and by up to 10¹⁰ or more, nearly all too low, as were all 7 at attractive centres.", "barriers": "Missed. The cross-sections' own had a value for only 11, which missed by 0.02 eV on average, or as much as their size. Of the 16 classical barriers on the curves, 8 were under 0.1 eV, and the rest were 0.12 to 2.3 eV. So a high barrier or a small cross-section here doesn't show that the real capture is slow."}, "known_error": "A random sample, of 69 levels of 25 defects, was repeated in HSE06 in a cell about twice as large, at one k-point. In gaps over 2 eV the levels moved by 0.3% of the gap on average, the relaxation energies by 1.5% of their mean and the barriers by 5% of theirs. In narrower gaps those were 1.3%, 7% and 27%, the last mostly in a few cases. Cross-sections typically moved under twofold, but at worst by over 10⁵ (in Ge). By the later, fuller set of those repeats, about one in nine distances between the minima, and one in seven Huang–Rhys factors, moved by 10% or more. Searching 26 crossings in all coordinates changed their barriers by about 20% of their mean, and lowered 5 by over 0.1 eV. In a small cell, VASP's HSE06 repeated 172 sums of the two relaxation energies to 0.3% of their mean in the wider gaps, and to 0.5% in the narrower. In one more it ended in another electronic state, and was 55% higher. A barrier that rests on an extended curve is rough. Searching 61 defects again, with three times the random moves, found a lower state at 7 of their 183 stable charges (4%).", "definitions": "Q is the mass-weighted distance along the straight line from the higher charge's minimum (x = 0) to the lower's (x = 1). A charge's relaxation energy is its energy at the other's structure above its own minimum. Its phonon energy is from the cell's curvature along Q about that minimum, and its Huang–Rhys factor counts the phonons in its relaxation. A barrier on the curves is the least classical energy at which the two states meet, with the carrier at its band's edge. Tunnelling or a crossing off the line can make a real activation energy far lower, and a repulsive centre's field adds to it. Marcus's is (released − λ)²/4λ, for the mean relaxation energy λ, where the two are within twofold. A capture is inverted if it releases more than the final charge's relaxation energy. Light's energies are vertical ones, between the level and that band's edge. They're given where they lie in the gap and both charges keep the carrier on the defect, and don't show that it glows. A width is at half height, for a Gaussian. It takes one vibration along the line for all those in the cell, and so is narrower than they would give wherever soft and stiff ones both take part. A cross-section is for direct capture by many phonons alone, into one final structure, and is the coefficient over √(3kT/m), with the density-of-states mass. It leaves out capture through excited or hydrogen-like states, other vibrations, Auger capture and light, so a real one can be far larger. The carrier is taken to be in its band, though many oxides trap holes by themselves. A host's atom between the sites, with an empty site beside it, has sometimes just swung aside by about 1 Å, with its bonds whole. A small v is a vacancy.", "notes_with_values_in_HSE06_unless_they_name_another_method": ["Some of these results are doubtful; see the notes after them."], "band_gap_eV": {"HSE06": 8.11, "DD-r²SCAN": 10.15, "HISS": 9.45, "r²SCAN": 7.15}, "level_above_valence_band_eV": {"HSE06": 4.56, "DD-r²SCAN": 5.69, "HISS": 5.2, "r²SCAN": 3.8}, "distance_between_the_minima_u½Å": {"HSE06": 2.37, "DD-r²SCAN": 2.37, "HISS": 2.37, "r²SCAN": 2.33}, "longest_move_of_an_atom_Å": {"HSE06": 0.33, "DD-r²SCAN": 0.31, "HISS": 0.31, "r²SCAN": 0.33}, "part_of_each_relaxation_energy_from_ions_beyond_the_cell_eV": 0.39, "states": [{"charge": -1, "net_spin_μB": 1, "structure_in_HSE06": "One O lies between the sites, with 1 C at 1.16 Å, 6 O at 2.26 to 2.84 Å, 4 Al at 2.60 to 2.82 Å and 1 Ge at 2.75 Å. One C lies 0.34 Å from a 4-fold site of O, with 1 O at 1.16 Å, 1 Ge at 2.01 Å and 1 Al at 2.05 Å. One Ge lies on a 6-fold site of Al, with 5 O at 1.77 to 2.11 Å and 1 C at 2.01 Å. A 6-fold site of Al is empty, 1.19 Å from the O, 1.69 Å from the C and 2.74 Å from the Ge. Only an atom's twelve nearest neighbours are counted, and others may be as near as the last.", "relaxation_energy_eV": {"HSE06": 1.28, "DD-r²SCAN": 1.37, "HISS": 1.39, "r²SCAN": 1.18}, "phonon_energy_meV": {"HSE06": 46, "DD-r²SCAN": 45, "HISS": 45, "r²SCAN": 45}, "Huang_Rhys_factor": {"HSE06": 23.0, "DD-r²SCAN": 25.0, "HISS": 26.0, "r²SCAN": 21.0}}, {"charge": -2, "net_spin_μB": 0, "structure_in_HSE06": "One O lies 0.87 Å from a 6-fold site of Al, with 1 C at 1.19 Å, 6 O at 2.23 to 2.72 Å, 1 Ge at 2.63 Å and 2 Al at 2.66 to 2.87 Å. One C lies on a 4-fold site of O, with 1 O at 1.19 Å, 1 Ge at 1.94 Å and 2 Al at 2.02 to 2.16 Å. One Ge lies on a 6-fold site of Al, with 5 O at 1.76 to 2.30 Å and 1 C at 1.94 Å.", "relaxation_energy_eV": {"HSE06": 1.28, "DD-r²SCAN": 1.37, "HISS": 1.37, "r²SCAN": 1.23}, "phonon_energy_meV": {"HSE06": 54, "DD-r²SCAN": 54, "HISS": 54, "r²SCAN": 54}, "Huang_Rhys_factor": {"HSE06": 20.0, "DD-r²SCAN": 22.0, "HISS": 22.0, "r²SCAN": 19.0}}], "electron_capture": {"reaction": "C_Al–Ge_Al(-1) + e⁻ → C_Al–Ge_Al(-2)", "centre": "repulsive", "energy_released_eV": {"HSE06": 3.55, "DD-r²SCAN": 4.46, "HISS": 4.25, "r²SCAN": 3.35}, "barrier_on_the_curves_eV": {"DD-r²SCAN": "over 2.5", "HISS": "over 2.5"}, "Marcus's_barrier_eV": {"HSE06": 1.01, "DD-r²SCAN": 1.74, "HISS": 1.49, "r²SCAN": 0.96}, "emitted_light_eV": {"HSE06": 2.27, "DD-r²SCAN": 3.09, "HISS": 2.88, "r²SCAN": 2.12}, "its_width_at_0_K_eV": {"HSE06": 0.56, "DD-r²SCAN": 0.58, "HISS": 0.58, "r²SCAN": 0.56}, "absorbed_light_that_frees_the_carrier_eV": {"HSE06": 4.83, "DD-r²SCAN": 5.83, "HISS": 5.64, "r²SCAN": 4.53}, "direct_multiphonon_cross_section_at_300_K_cm²": {"HSE06": "under 1e-24", "DD-r²SCAN": "under 1e-24", "HISS": "under 1e-24", "r²SCAN": "under 1e-24"}, "in_HSE06": {"coupling_eV_per_u½Å": 0.049, "coupling_taken_at": "C_Al–Ge_Al(-2)", "Sommerfeld_factor_at_300_K": 0.011}}, "hole_capture": {"reaction": "C_Al–Ge_Al(-2) + h⁺ → C_Al–Ge_Al(-1)", "centre": "attractive", "energy_released_eV": {"HSE06": 4.56, "DD-r²SCAN": 5.69, "HISS": 5.2, "r²SCAN": 3.8}, "barrier_rests_on_an_extended_curve_in": "HSE06, DD-r²SCAN and HISS", "barrier_on_the_curves_eV": {"HSE06": "over 2.5", "DD-r²SCAN": "over 2.5", "HISS": "over 2.5", "r²SCAN": "not found, as too few points count"}, "Marcus's_barrier_eV": {"HSE06": 2.11, "DD-r²SCAN": "over 2.5", "HISS": "over 2.5", "r²SCAN": 1.4}, "emitted_light_eV": {"HSE06": 3.29, "DD-r²SCAN": 4.32, "HISS": 3.81, "r²SCAN": 2.62}, "its_width_at_0_K_eV": {"HSE06": 0.62, "DD-r²SCAN": 0.65, "HISS": 0.65, "r²SCAN": 0.59}, "absorbed_light_that_frees_the_carrier_eV": {"HSE06": 5.85, "DD-r²SCAN": 7.06, "HISS": 6.57, "r²SCAN": 5.03}, "doubts_on_the_cross_section": "In HSE06 the capture releases over three times its relaxation energy, where one vibration gives far too little, and other routes usually take over. An attractive centre often captures much faster through its hydrogen-like states.", "direct_multiphonon_cross_section_at_300_K_cm²": {"HSE06": "under 1e-24", "DD-r²SCAN": "under 1e-24", "HISS": "under 1e-24"}, "in_HSE06": {"coupling_eV_per_u½Å": 0.005, "coupling_taken_at": "C_Al–Ge_Al(-1)", "Sommerfeld_factor_at_300_K": 31.0}}, "agreement_between_methods": {"the_level_lies": {"in the gap's upper half": "HSE06, DD-r²SCAN, HISS and r²SCAN"}, "the_lower_barrier_on_the_curves_is": {"the electron's": "HSE06", "neither, within 0.05 eV or both too high": "DD-r²SCAN and HISS"}, "the_electron's_capture_is": {"inverted": "HSE06, DD-r²SCAN, HISS and r²SCAN"}, "the_hole's_capture_is": {"inverted": "HSE06, DD-r²SCAN, HISS and r²SCAN"}, "range_of_λ_among_the_hybrids_as_percent_of_its_mean": 8}, "atoms_in_HSE06": {"orbital_that_takes_the_carrier": "By Löwdin's projections at x = 0.5 and one k-point, which can make like atoms differ, it has 35% on O1 (mostly p), 20% on C1 (mostly p), 15% on Ge1 (mostly s) and 6% on Al1 (mostly p), and 0% on the half of the atoms that is furthest from the defect.", "bonds_and_near_distances_that_change_most_Å_from_-1_to_-2": ["Al2–C1 2.470 → 2.163", "O8–Ge1 2.107 → 2.302", "O5–Ge1 2.018 → 2.139", "Al3–O8 1.907 → 1.826", "C1–Ge1 2.014 → 1.938", "Al4–O11 2.013 → 1.946"], "columns": "atom | place at x = 0, in Å from the defect's middle | move to x = 1, in Å | moments at x = 0 and 1, in μB | Bader charges likewise", "nearest_atoms": ["O1 | 0.05 -0.62 0.80 | 0.01 -0.13 -0.30 | 0.36 0.00 | -1.05 -1.06", "C1 | -0.61 0.20 0.32 | 0.16 0.12 0.15 | 0.22 0.00 | 0.36 -0.04", "Ge1 | 0.30 1.55 -0.86 | -0.01 -0.08 -0.04 | 0.11 0.00 | 2.42 2.20", "O2 | 1.07 0.23 -1.76 | 0.02 -0.04 -0.06 | 0.03 0.00 | -1.52 -1.54", "O3 | 1.17 3.00 -1.57 | -0.01 -0.03 0.00 | 0.00 0.00 | -1.57 -1.58", "O4 | -1.40 1.76 -1.62 | -0.04 0.00 -0.03 | 0.03 0.00 | -1.58 -1.61", "O5 | 1.70 1.61 0.59 | 0.06 0.03 0.04 | 0.02 0.00 | -1.62 -1.64", "Al1 | -2.30 0.22 1.49 | 0.11 0.03 0.02 | 0.07 0.00 | 2.56 2.55", "O6 | -1.27 -1.07 -1.67 | -0.01 -0.04 -0.08 | 0.00 0.00 | -1.67 -1.70", "O7 | 1.03 -2.45 -1.71 | 0.00 -0.01 -0.01 | 0.00 0.00 | -1.70 -1.70", "O8 | -0.47 2.84 0.61 | -0.04 0.09 0.07 | 0.02 0.00 | -1.63 -1.67", "O9 | -0.83 -2.71 0.61 | -0.03 -0.07 -0.01 | 0.01 0.00 | -1.68 -1.68", "O10 | 2.21 -1.27 0.60 | 0.03 0.01 0.02 | 0.03 0.00 | -1.67 -1.68", "Al2 | 0.32 1.72 2.03 | -0.08 -0.01 -0.06 | 0.01 0.00 | 2.58 2.57", "O11 | -1.37 1.49 2.72 | -0.03 0.05 0.10 | 0.01 0.00 | -1.72 -1.74", "Al3 | 0.26 4.40 1.43 | -0.01 0.01 0.02 | 0.00 0.00 | 2.58 2.58", "Al4 | -2.11 0.22 4.10 | 0.00 0.03 0.01 | 0.00 0.00 | 2.58 2.58"]}, "curves_in_HSE06": {"columns": "x | Q in u½Å | the cell's energy in eV above its own minimum, of C_Al–Ge_Al(-1) | of C_Al–Ge_Al(-2). Brackets mark a point that the curve leaves out, as one charge's electrons are changing their state there or before it, and a dash one that wasn't obtained.", "points": ["-1.06 | -2.52 | 2.590 | 4.467", "-0.81 | -1.91 | 1.409 | 3.096", "-0.56 | -1.33 | 0.624 | 2.112", "-0.37 | -0.88 | 0.246 | 1.558", "0.00 | 0.00 | 0.000 | 0.888", "0.25 | 0.59 | 0.071 | 0.595", "0.50 | 1.19 | 0.238 | 0.332", "0.75 | 1.78 | 0.489 | 0.104", "1.00 | 2.37 | 0.880 | 0.000", "1.31 | 3.10 | 1.668 | 0.223", "1.49 | 3.54 | 2.347 | 0.618", "1.72 | 4.09 | 3.400 | 1.405", "1.97 | 4.67 | (4.755) | 2.592"]}, "host_crystal": {"primitive_cell_Å": ["-4.7596 0.0000 0.0000", "2.3798 -4.1219 0.0000", "-2.3798 1.3740 4.3321"], "supercell_matrix": [[-2, -3, -1], [0, 2, -1], [3, 0, -1]], "nearest_image_Å": 12.7, "means_over_directions_in_r²SCAN": {"optical_permittivity": 3.1, "static_permittivity": 10.1, "mean_longitudinal_optical_phonon_meV": 108}, "masses_of_one_band_and_valley_in_HSE06": {"electron": {"density_of_states": 0.38, "harmonic_mean": 0.38}, "hole": {"density_of_states": 2.1, "harmonic_mean": 0.9}}}, "notes_on_the_results": {"notes_with_values_in_HSE06_unless_they_name_another_method": ["This C_Al–Ge_Al(-1) lies 0.61 eV above the lowest that was found at that charge, and so is metastable. The level between the two charges' lowest states is at 5.18 eV from the valence band's edge.", "C_Al–Ge_Al(-1) is never the lowest charge (a negative U), by at least 0.11 eV: 0 and -2 are equal at 5.28 eV from the valence band's edge."]}, "run_times": ["HSE06 relaxation and search for lower electronic states in our DFT code, 4 runs (190 atoms): 19 to 32 s each on one H100.", "HSE06 in our DFT code: both charges' relaxations, the points of both curves, and the searches for lower electronic states (190 atoms): 162 s on one H100.", "HSE06 relaxation of the perfect supercell, and band edges in the primitive cell, in our DFT code (190 atoms): 22 s on one H200.", "HSE06 electron–phonon couplings with the band edges in our DFT code (190 atoms): 103 s on one H100.", "DD-r²SCAN in our DFT code: both charges' relaxations, the points of both curves, and the searches for lower electronic states (190 atoms): 248 s on one H100.", "DD-r²SCAN relaxation of the perfect supercell, and band edges in the primitive cell, in our DFT code (190 atoms): 14 s on one H200.", "HISS in our DFT code: both charges' relaxations, the points of both curves, and the searches for lower electronic states (190 atoms): 253 s on one H100.", "HISS relaxation of the perfect supercell, and band edges in the primitive cell, in our DFT code (190 atoms): 28 s on one H200.", "r²SCAN in our DFT code: both charges' relaxations, the points of both curves, and the searches for lower electronic states (190 atoms): 811 s on 32 vCPUs (AMD EPYC 9755).", "r²SCAN relaxation of the perfect supercell, and band edges in the primitive cell, in our DFT code (190 atoms): 12 s on 32 vCPUs (AMD EPYC)."]}